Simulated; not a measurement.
{"material": "P6₃/mmc Ta₂GaC(0001) on P6₃/mmc Zr(0001)", "family": "joints between two conductors", "design": {"substrate": "Zr", "film": "Ta2GaC", "fit": 1}, "method": "One abrupt interface between two stoichiometric slabs in vacuum, at 0 K, with the film strained to the substrate. Indices are on the axes of each space group's standard setting. Each crystal was relaxed beforehand in r²SCAN+rVV10 in VASP. The learned potential PET-MAD ranked its faces and endings, and with D3 chose the arrangement, and but for magnetic metals and some other magnets set the film's thinning and inner displacements and each slab's far face, which DFT holds as they are. r²SCAN+rVV10 in our DFT code (PAW, 480 eV, dipole correction) relaxed up to 6 Å on each side of the interface, and the same atoms of each slab alone, for up to three pairs of endings. The values are those of the pair with the highest work of separation less the cost of its two cuts, which is the potential's less what the bare slabs gain in DFT.", "check_against_measurements": {"summary": "The works were compared with published values for 30 pairs. The 6 pairs of solid elements, whose values rest on estimated surface energies, were 0.27 J/m² off (root mean square), but the 24 of a metal on a carbide, nitride or boride, mostly measured as liquid drops and then raised by 28% (the median by which the solid metals' calculated surface energies exceed their liquids' measured surface tensions), were 1.3 J/m² too high on average, and their differences hardly beat predicting none (1.15 against 1.26 J/m²). The work functions of 41 faces, nearly all of elements, were 0.31 eV off, and 0.11 eV too low on average. Works between other compounds, and the distance, are unchecked. About a fifth of the library was added after this comparison: most of its magnets, ordered alloys and semimetals, every crystal of over 24 atoms, and those with Pr, Nd or a noble gas.", "properties": {"work of separation": {"bar": "missed, with an error in a change of 1.18 J/m², against a bar of 0.45 and 1.44 for predicting no change", "least_change_taken_as_resolved": "1.45 J/m²"}, "contact potential": {"bar": "missed, with an error in a change of 0.41 eV, against a bar of 0.30 and 0.82 for predicting no change", "least_change_taken_as_resolved": "0.45 eV"}}}, "warnings": ["Nothing tests how far the two crystals would react in time, or whether this interface could be grown. Other faces, endings or oxygen contents can give very different values."], "substrate": {"formula": "Zr", "space_group": "P6_3/mmc", "lattice_lengths_A": [3.236, 3.236, 5.14], "face": "(0001)", "cells_in_the_ending": 1, "outer_planes_before_relaxing": "Zr, Zr at 2.6 Å", "bare_work_function_eV": 4.39}, "film": {"formula": "Ta2GaC", "space_group": "P6_3/mmc", "lattice_lengths_A": [3.097, 3.097, 13.534], "face": "(0001)", "cells_in_the_ending": 1, "outer_planes_before_relaxing": "Ta, C at 1.2 Å, Ta at 2.5 Å", "on_the_relaxed_bare_face": "each element's outermost atom lies at a depth of 0.0 Å for Ta, 1.1 Å for C and 4.3 Å for Ga", "note": "The lattice lengths are the unstrained crystal's, and the bare levels the strained film's.", "bare_work_function_eV": 5.02}, "fit": "1 cell of Ta₂GaC(0001) on 1 of Zr(0001), with [2-1-10] along [11-20], in 9.1 Å² and 13 atoms; the film is strained by +4.5% and +4.5% in the plane and −4.6% along its normal", "values": {"work_of_separation_J_per_m2": 4.54, "shortest_distance_across_A": 3.04, "contact_potential_eV": 0.63}, "standard_errors": {"work_of_separation_J_per_m2": 0.02, "contact_potential_eV": 0.34, "shortest_distance_across_A": 0.05}, "definitions": {"work_of_separation_J_per_m2": "The energy to part the interface into two relaxed slabs, with the film still strained.", "shortest_distance_across_A": "The shortest distance between an atom of the substrate and one of the film.", "contact_potential_eV": "The film's work function less the substrate's, on the bare faces that join.", "standard_errors": "Rough allowances for tied endings, a field in a slab, charge in r²SCAN's bands or a semimetal's gap on the k-mesh. They aren't statistical, and leave out the method's own error."}, "search": ["the learned potential PET-MAD, with D3's dispersion, relaxed 32 placings of 2 pairs of endings, and has a work of separation of 5.01 J/m² for this one", "Zr ends, before relaxing and in one cell of its face, in Zr, Zr at 2.6 Å", "Ta₂GaC ends, before relaxing and in one cell of its face, in Ta, C at 1.2 Å, Ta at 2.5 Å"], "other_endings": ["in the same DFT with Ta₂GaC ending in Ga, Ta at 2.1 Å, which ranks 0.10 J/m² behind: contact potential −0.06 eV and work of separation 4.51 J/m², with a bare work function of 4.33 eV for Ta₂GaC and Ga–Zr nearest across (its joined cell's furthest atom, of Ga, moved 0.07 Å)", "another pair of endings ties with the first, in this ranking or in the potential's alone, so its values could have come first"], "bonding": "shortest distance across 3.04 Å (Ta–Zr, the film's atom first); contacts within 1.17 times their covalent radii and 0.7 Å of both atoms' shortest: Ta–Zr 33.1 per nm² at 3.04–3.66 Å", "structure": {"cell_A": [[3.236, 0.0, 0.0], [-1.618, 2.803, 0.0], [0.0, 0.0, 38.4]], "symbols": "Zr Zr Zr Zr Zr Ga Ta C Ta Ga Ta C Ta", "substrate_atoms": 5, "positions_from_the_learned_potential_A": [[1.61, 0.93, 7.38], [0.0, 1.87, 9.81], [1.62, 0.93, 12.42], [0.01, 1.87, 14.98], [1.56, 0.92, 17.57], [1.18, 0.7, 31.02], [1.18, 2.57, 28.94], [-0.44, 1.63, 27.77], [1.18, 0.7, 26.59], [1.18, 2.57, 24.53], [1.19, 0.71, 22.46], [-0.44, 1.63, 21.27], [1.15, 2.56, 20.09]], "relaxed_positions_A": [[1.61, 0.93, 7.38], [0.0, 1.87, 9.81], [1.62, 0.93, 12.42], [0.07, 1.91, 14.98], [1.72, 1.0, 17.54], [1.1, 0.65, 31.01], [1.1, 2.52, 28.94], [-0.52, 1.58, 27.77], [1.1, 0.65, 26.58], [1.1, 2.52, 24.53], [1.1, 0.66, 22.45], [-0.53, 1.57, 21.28], [1.07, 2.49, 20.11]], "largest_force_eV_per_A": 0.012}, "run_times": ["structure search with the learned potential PET-MAD and D3 (13 atoms): 56 s on 16 vCPUs (AMD EPYC).", "r²SCAN+rVV10 relaxation of a slab in our DFT code, 5 runs (5 to 13 atoms): 13 to 32 s each on 16 vCPUs (AMD EPYC).", "r²SCAN+rVV10 single point of a slab in our DFT code, 5 runs (5 to 13 atoms): 6 to 28 s each on 16 vCPUs (AMD EPYC, Intel Xeon)."]}